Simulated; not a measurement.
{"formula": "CaEu2TaO6", "space_group": "P2_1/c", "property": "electric field gradients and quadrupole couplings", "method": {"name": "r²SCAN", "program": "dft", "known_error": "In our tests on 74 crystals, none a known magnet or with a U, 83 quadrupole couplings lay typically 10% from the measured ones, but small ones can be far off, and in four salts with nearly degenerate d orbitals Fe's Mössbauer splittings were mostly 1.6 to 3 times too large."}, "notes": ["The gradients are for atoms at rest. Vzz is the tensor's principal value of largest size. A coupling is the size of eQVzz/h, for the isotope's tabulated quadrupole moment Q (Stone, IAEA, INDC(NDS)-0833, 2021). A site's number counts its element's sites in the structure's order.", "Spin–orbit coupling is left out, which can move the gradients at and beside Eu and Ta. In our tests it moved some heavy elements' by next to nothing, and Bi's in Bi₂Se₃ by over half.", "The gradients are those of the magnetic state, whose order, uneven filling of the orbitals or slight distortion can give a site a gradient or an asymmetry that the structure's symmetry forbids. Where it makes a site's atoms differ, the largest is given. An NQR line leaves out the hyperfine field of that order, which would split it.", "The remaining notes are on the crystal's structure and ground state.", "r²SCAN can make the volume of a compound of divalent Eu 5% too small. It also binds trivalent Eu too weakly, by about 0.6 eV for each Eu atom beyond its usual error, in our test against measurement.", "r²SCAN can choose the wrong magnetic order in a metal."], "caution": "Some of these results are doubtful; see the notes after them.", "structure": {"cell": {"a": 5.661, "b": 5.919, "c": 9.897, "beta": 124.55}, "sites": [["Ca", "2a", 0, 0, 0], ["Eu", "4e", 0.2319, 0.0555, 0.7456], ["Ta", "2d", 0.5, 0, 0.5], ["O", "4e", 0.1615, 0.1781, 0.449], ["O", "4e", 0.2604, 0.7189, 0.4331], ["O", "4e", 0.3832, 0.0499, 0.27]], "relaxed_in": "r²SCAN", "starting_structure": "a guess, made by putting other elements into another crystal's structure, and relaxing or resizing it with learned potentials"}, "values": {"sites": {"Ca": {"Vzz_1e21_V_per_m2": -1.13, "asymmetry": 0.51, "isotope": "43Ca", "quadrupole_coupling_size_MHz": 1.12, "highest_NQR_line_MHz": 0.233}, "Eu": {"Vzz_1e21_V_per_m2": null}, "Ta": {"Vzz_1e21_V_per_m2": -6.23, "asymmetry": 0.93, "isotope": "181Ta", "quadrupole_coupling_size_MHz": 477, "highest_NQR_line_MHz": 92.8}, "O1": {"Vzz_1e21_V_per_m2": 1.94, "asymmetry": 0.14, "Vzz_axis": "at 85° to its shortest bond (to Ta)", "isotope": "17O", "quadrupole_coupling_size_MHz": 1.2, "highest_NQR_line_MHz": 0.36}, "O2": {"Vzz_1e21_V_per_m2": -1.56, "asymmetry": 0.99, "isotope": "17O", "quadrupole_coupling_size_MHz": 0.966, "highest_NQR_line_MHz": 0.256}, "O3": {"Vzz_1e21_V_per_m2": 0.66, "asymmetry": 0.88, "Vzz_axis": "at 71° to its shortest bond (to Ta)", "isotope": "17O", "quadrupole_coupling_size_MHz": 0.408, "highest_NQR_line_MHz": 0.11}}}, "ground_state": {"method": "r²SCAN", "program": "dft", "energy_above_hull_meV_per_atom": 0, "magnetic_order": "antiferromagnetic", "kind_of_order_is_decided_in_this_method": false}, "notes_on_the_results": {"notes": ["In 10²¹ V/m², Vzz comes out as −14.5 (asymmetry 0.41) at Eu. That isn't given as a value, since the f shell isn't half full, and this calculation can't be relied on for which of its orbitals are filled.", "By Löwdin's projections, O1's p orbital along the axis of Vzz holds 1.64 electrons, and the two across it 1.67 each on average; O2's p orbital along the axis of Vzz holds 1.69 electrons, and the two across it 1.65 each on average; O3's p orbital along the axis of Vzz holds 1.64 electrons, and the two across it 1.67 each on average. These counts move charge from anions to cations, so they compare only between sites with like neighbours, and to about 0.03 electron. In our tests an imbalance of under 0.2 electron followed the gradient poorly.", "At Ca and Ta, a coarser mesh of k-points may change the gradient by up to a quarter, or by 0.04 × 10²¹ V/m² where it is small.", "Where the asymmetry is near 1, Vzz's sign and axis say little.", "The remaining notes are on the crystal's structure and ground state.", "Its Eu has a moment of about 6 μB, which marks it as trivalent, or nearly so. The real trivalent ion has no moment in its ground state, since its orbital moment, which is left out here, cancels its spin. r²SCAN also puts its one empty majority-spin 4f level at or just above the Fermi level, which closes any real gap or makes it far too narrow.", "The magnetic order is undecided, since the lowest states are too close to rank with confidence.", "r²SCAN puts europium's filled 4f states too high, which often closes a gap. In that functional the crystal's electrons nearly fill whole bands, so the real one may well be a semiconductor."]}, "run_times": {"this_property": ["r²SCAN single point with electric field gradients, 2 runs (20 atoms, spin-polarised): 2.8 min (336 k-points) and 12 min (672 k-points) on 16 vCPUs.", "r²SCAN single point (20 atoms, 336 k-points, spin-polarised): 7.5 min on 16 vCPUs (Intel Xeon).", "Together these used 6.0 vCPU-hours."]}}